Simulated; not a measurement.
{"formula": "Hf3ZnN", "space_group": "Cmcm", "property": "plasma frequency and Fermi velocity", "method": {"name": "r²SCAN", "program": "The DFT code and BoltzTraP2 26.3.1", "known_error": "In our tests on 28 metals, its plasma frequencies missed the measured ones by 13% in the median and were mostly too high, most of all in the magnets Fe and FeSn, at 1.7 and 2.6 times the measured."}, "notes": ["BoltzTraP2 interpolated the bands from 599 irreducible k-points. The sums over the Fermi surface are at 300 K, without spin–orbit coupling. The plasma frequency is Drude's, unscreened. All electrons are taken to have one mean free path λ, which isn't calculated. Correlations that make electrons heavier are left out."], "structure": {"cell": {"a": 3.314, "b": 11.222, "c": 8.762}, "sites": [["Hf", "4c", 0, 0.0483, 0.25], ["Hf", "8f", 0, 0.3713, 0.0468], ["Zn", "4c", 0, 0.7463, 0.25], ["N", "4a", 0, 0, 0]], "relaxed_in": "r²SCAN", "starting_structure": "a calculated one from the Materials Project"}, "values": {"plasma_frequency_eV": 3.91, "rms_fermi_velocity_1e5_m_per_s": 3.95, "resistivity_times_mean_free_path_1e-16_ohm_m2": 13.8, "lowest_plasma_frequency_eV": 2.64, "highest_plasma_frequency_eV": 5.42, "resistivity_times_mean_free_path_along_best_axis_1e-16_ohm_m2": 8.03, "resistivity_times_mean_free_path_along_worst_axis_1e-16_ohm_m2": 27.6}, "ground_state": {"method": "r²SCAN", "program": "dft", "energy_above_hull_meV_per_atom": 0, "magnetic_order": "none"}, "notes_on_the_results": {"notes": ["The plasma frequency is 5.42 eV along a, 3.09 along c and 2.64 along b, with a root mean square of 3.91.", "The resistivity times λ is 8.03 × 10⁻¹⁶ Ω m² along a, 17.7 along c and 27.6 along b, with a harmonic mean of 13.8."]}, "run_times": {"this_property": ["r²SCAN single point with band energies, 5 runs (10 atoms, 288 k-points): from 10 s (bands at 96 k-points) to 24 s (bands at 599 k-points) on 16 vCPUs (AMD EPYC), summing to 87 s.", "BoltzTraP2, band interpolation and Boltzmann transport, 3 runs (10 atoms, 6 bands): from 3 s (96 irreducible k-points) to 5 s (599 irreducible k-points) on 4 vCPUs (AMD EPYC), summing to 12 s.", "Together these used 24 vCPU-minutes."]}}